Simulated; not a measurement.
{"formula": "Li2Cu2PaTe4", "space_group": "C2/m", "property": "band gap", "method": {"name": "HSE06, without phonons or spin–orbit coupling", "program": "dft", "known_error": "We have no test on such magnets, and in our tests on four magnetic dioxides of actinides HSE06 missed the measured gap by 0.3 eV on average."}, "notes": ["Whether the gap is direct is judged in the zone of the magnetic cell, which is twice as large as the crystal's primitive cell and folds its bands.", "Spin–orbit coupling, which is left out, splits the 5f bands of protactinium, and may change this gap markedly.", "The remaining notes are on the crystal's structure and ground state.", "Few compounds of Pa have been made, so a missing competing phase is likelier than usual.", "A partly filled 5f shell has several states in r²SCAN, and a calculation can end in one that is up to 0.1 eV per atom above the lowest, with another gap and another ranking of the magnetic orders.", "r²SCAN+rVV10 can choose the wrong magnetic order, or give one to a crystal that really has none."], "caution": "The crystal's structure or ground state is in some doubt; see the notes after the results.", "structure": {"cell": {"a": 15.442, "b": 4.07, "c": 8.438, "beta": 120.64}, "sites": [["Li", "4i", 0.1206, 0, 0.6889], ["Cu", "4i", 0.3154, 0, 0.012], ["Pa", "2a", 0, 0, 0], ["Te", "4i", 0.2289, 0, 0.2187], ["Te", "4i", 0.4943, 0, 0.7239]], "relaxed_in": "r²SCAN+rVV10", "starting_structure": "a calculated one from the Alexandria database"}, "values": {"band_gap_eV": 0.37, "gap_type": "direct", "least_direct_gap_eV": 0.37, "band_gap_with_spin_orbit_eV": null, "sizes_of_the_largest_moments_within_atomic_spheres_μB": {"Pa": 0.99}}, "ground_state": {"method": "r²SCAN+rVV10", "program": "dft", "energy_above_hull_meV_per_atom": 50, "band_gap_eV": 0.38, "band_gap_with_spin_orbit_eV": 0.38, "magnetic_order": "antiferromagnetic", "kind_of_order_is_decided_in_this_method": false}, "notes_on_the_results": {"notes": ["HSE06 was started in more than one way, since it can stay in whichever state of an open shell it begins with.", "The run that is given began from a filling of the orbitals that a search in PBEsol+U had found, with a U on the d or f orbitals in its semilocal first stage alone.", "It ends 0.5 meV per atom below the state that HSE06 reaches from r²SCAN+rVV10's moments alone, on the same structure.", "Its orbitals have less symmetry than the structure, which wasn't relaxed in that state.", "A distortion would probably widen the gap, and an edge may lie at only some of the k-points that the structure makes equivalent.", "Another state of the electrons lies only 0.5 meV per atom above this one in HSE06, and has a gap of about 0.5 eV, so the result hangs on a very small difference in energy.", "HSE06 with spin–orbit coupling isn't set up here for magnets. The change that the coupling makes in r²SCAN+rVV10 would leave a gap of 0.36 eV, but what it does to this partly filled shell there needn't hold in HSE06.", "The remaining notes are on the crystal's structure and ground state.", "The ground state's moments on protactinium are the spins alone, without the orbital moments that spin–orbit coupling brings. The real moments on protactinium, and their order, may be quite different, or they may vanish.", "The magnetic order is undecided, since the states that were compared may fill their orbitals differently."]}, "run_times": {"this_property": ["HSE06 single point with band energies (18 atoms, 25 k-points, bands at 8 k-points, spin-polarised): 17 min on 16 vCPUs (Intel Xeon).", "HSE06 single point with band energies (18 atoms, 25 k-points, bands at 8 k-points, spin-polarised): 13 min on 32 vCPUs (AMD EPYC).", "PBEsol+U single point, 2 runs (18 atoms, 12 k-points, spin-polarised): 29 s to 5.3 min each on 4 vCPUs (Intel Xeon).", "PBEsol+U search for the lowest filling of the orbitals (18 atoms, 12 k-points, spin-polarised, light settings): 12 min on 4 vCPUs (Intel Xeon).", "Together these used 13 vCPU-hours."]}}